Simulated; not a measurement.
{"formula": "SrYCuSe2S", "space_group": "Cmcm", "property": "Bader charges", "method": {"name": "r²SCAN, with Bader's analysis of the density", "program": "our DFT code", "known_error": "In our tests on over 100 crystals, our DFT code's and VASP's mean charges of an element differed by 0.01 e in the median, and by about 0.3 e at most, in perchlorates, where our DFT code's match a calculation with all the electrons."}, "notes": ["A Bader charge is not an oxidation state: in a salt it's usually smaller, and in an alloy it also counts how the atoms share the space.", "Our own script averages the atoms' charges, and gives any maximum of the density on a bond between two like atoms of a non-metal or metalloid to those atoms.", "The remaining notes are on the crystal's structure and ground state.", "r²SCAN puts Cu's and Ag's filled d levels too high, so such a compound's gap is typically 0.6 to 1.1 eV too narrow, and can close."], "structure": {"cell": {"a": 4.041, "b": 13.399, "c": 10.32}, "sites": [["Sr", "4c", 0, 0.2613, 0.25], ["Y", "4a", 0, 0, 0], ["Cu", "4c", 0, 0.5253, 0.25], ["Se", "8f", 0, 0.3586, 0.5661], ["S", "4c", 0, 0.9294, 0.25]], "relaxed_in": "r²SCAN", "starting_structure": "a calculated one from the Open Quantum Materials Database"}, "values": {"mean_charges_e": {"Sr": 1.54, "Y": 1.96, "Cu": 0.34, "Se": -1.26, "S": -1.31}, "mean_basin_volumes_Å3": {"Sr": 19.1, "Y": 14.5, "Cu": 14.1, "Se": 32.7, "S": 26.7}}, "ground_state": {"method": "r²SCAN", "program": "our DFT code", "energy_above_hull_meV_per_atom": 0, "magnetic_order": "none"}, "run_times": {"this_property": ["Our DFT code, r²SCAN single point with Bader charges (12 atoms, 144 k-points): 29 s on 4 vCPUs (AMD EPYC)."]}}